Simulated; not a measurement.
{"formula": "C5H8N2", "space_group": "P2_1/c", "property": "refractive index and optical absorption", "method": {"name": "r²SCAN+rVV10 by independent particles, moved to HSE06's gap, without excitons, local fields, phonons or spin–orbit coupling", "program": "dft", "known_error": "In our tests on three crystals of molecules or rare-gas atoms the refractive index was 6 to 9% too high, partly because their relaxed cells are denser than the measured ones."}, "notes": ["Local fields, which are strong in a molecule or a molecular ion, would lower the index most along its bonds, and can halve the birefringence.", "The onsets rest on HSE06's gap, which is too narrow in such crystals, and leave out excitons, which lower a real edge and so take back much of that error, or reverse it. In our two tests, that gap lay 0.3 and 0.4 eV above the measured edge of absorption.", "Coordinates of k are in the reciprocal axes of the conventional cell.", "The remaining notes are on the crystal's structure and ground state.", "In a crystal of molecules, the gap in r²SCAN+rVV10 was typically 35 to 45% narrower than by G₀W₀ in our tests."], "structure": {"cell": {"a": 8.054, "b": 7.15, "c": 11.16, "beta": 127.04}, "sites": [["C", "4e", 0.1232, 0.1676, 0.1893], ["C", "4e", 0.1637, 0.2224, 0.0915], ["C", "4e", 0.2479, 0.0535, 0.7554], ["C", "4e", 0.3081, 0.519, 0.0642], ["C", "4e", 0.3245, 0.6295, 0.3327], ["H", "4e", 0.0586, 0.0372, 0.1928], ["H", "4e", 0.1453, 0.158, -0.0034], ["H", "4e", 0.2032, 0.6384, 0.0107], ["H", "4e", 0.223, 0.7441, 0.2603], ["H", "4e", 0.3018, 0.0633, 0.4796], ["H", "4e", 0.3289, 0.6275, 0.4321], ["H", "4e", 0.4811, 0.6589, 0.3679], ["H", "4e", 0.4668, 0.5688, 0.1476], ["N", "4e", 0.1757, 0.1922, 0.7908], ["N", "4e", 0.2437, 0.0996, 0.6353]], "relaxed_in": "r²SCAN+rVV10", "starting_structure": "a measured one from the Crystallography Open Database"}, "values": {"refractive_index_at_long_wavelengths": 1.66, "electronic_permittivity": 2.75, "refractive_index_at_589_nm": 1.68, "refractive_index_at_589_nm_by_polarisation": {"nearly perpendicular to the bc plane": 1.55, "along b": 1.73, "at 6° from c": 1.76}, "birefringence_at_long_wavelengths": 0.191, "birefringence_at_589_nm": 0.207, "abbe_number": 38, "onset_of_direct_absorption_at_1_per_μm_eV": 5.78, "onset_above_band_gap_eV": 0.1, "onset_of_direct_absorption_at_10_per_μm_eV": 5.95, "direct_absorption_at_589_nm_per_μm": 0, "efficiency_of_an_ideal_solar_cell_0.5_μm_thick_by_direct_absorption_percent": 0.0}, "ground_state": {"method": "r²SCAN+rVV10", "program": "dft", "energy_above_hull_meV_per_atom": 145, "magnetic_order": "none"}, "notes_on_the_results": {"notes": ["Every transition is moved up by 0.89 eV, which makes the least direct gap 5.77 eV, as in HSE06. The band gap in HSE06 is 5.68 eV, and without phonons nothing is absorbed between the two.", "The transition across r²SCAN+rVV10's least direct gap, at a point near k = (0.12, 0.03, 0.32), is weak: its Kane energy 2|p|²/m is 0.02 eV, as a mean over polarisations. The first transition at that point whose mean Kane energy is 1 eV or more lies 0.31 eV higher.", "The polarisations' onsets lie close together: their spread, from where one reaches 1 per μm to where all do, is 0.04 eV.", "Up to 13 eV, the mean ε₂, smoothed by 0.1 eV, has peaks of 4.1 at 6.2 eV, 2.8 at 6.9 eV, 3.7 at 7.4 eV and 1.8 at 8.3 eV.", "The remaining notes are on the crystal's structure and ground state.", "Its volume ends 6% smaller than in the measured structure from which it began. The calculation leaves out thermal and zero-point expansion."]}, "run_times": {"this_property": ["HSE06 single point with band energies (60 atoms, 12 k-points, bands at 7 k-points): 34 s on 16 vCPUs (AMD EPYC).", "r²SCAN+rVV10 single point with independent-particle optics (60 atoms, 36 k-points, 18-point k-mesh for the optics, 209 bands, k·p interpolation between the k-points): 31 s on 16 vCPUs (AMD EPYC).", "r²SCAN+rVV10 single point with independent-particle optics (60 atoms, 36 k-points, 1 k-point for the optics, 93 empty bands): 33 s on 16 vCPUs (AMD EPYC).", "Together these used 26 vCPU-minutes."]}}